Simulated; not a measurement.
{"material": "amorphous SiO₂/largely crystalline HfO₂ with an oxide layer of 50% Lu and 50% Y", "family": "dipole layers between amorphous silica and largely crystalline hafnia", "design": {"dopant": "Lu", "codopant": "Y", "share": 50}, "added_cations_1e14_per_cm2": {"Lu": 3.63, "Y": 3.63}, "method": "Learned potentials made this structure. NEP89 quenched the two films, and PET-MAD relaxed them, and then, with every mass set to 25 u, melted the middle of the stack at 5000 K, held it at 3200 K for 4.5 ps, cooled it to 1400 K in 9 ps and then to 100 K, and relaxed it. r²SCAN at 500 eV (PAW, Γ point, dipole correction) then relaxed it for up to 12 steps, towards 0.12 eV/Å. Atoms tagged 0 stayed where the potentials put them, and those tagged 2 moved as one body. The undoped stacks' and crystalline oxides' values were calculated beforehand in the DFT code, with the same PAW files. A threshold shift is the vacuum step of a blank, which is the same stack with a layer of HfO₂, less this stack's.", "check_against_measurements": "This method missed its check: for six elements, differences between mean shifts were 0.32 V off, where 0.25 was allowed and predicting no change gives 0.44. That supports a large change's direction, and not its size. The other quantities are unchecked. No measured shift was compared for Lu. Measured with Y alone, in other stacks: −0.14 V for 0.1 nm of its oxide, and −0.22 V for 0.7 nm (Zheng et al., IEEE Transactions on Electron Devices, 2022).", "limits": "There is no silicon channel, gate metal or fixed charge, and the layer was put at the interface by hand. The potentials have no explicit long-range electrostatics. PET-MAD's energies favour large dipoles more than r²SCAN's do, so it probably exaggerates differences between layers. The slab's free faces can set its gap. The melt's height is fixed by an assumed volume for each oxide, which the added thickness mostly repeats.", "note": "This is one small glass. Its step scatters from glass to glass by 0.6 to 1.2 V, depending on the layer, so only the mean of many is a prediction. A state's shares are as the DFT code divides it among the atoms, and another division would give other shares.", "zero_of_the_shifts": "The blank only adds HfO₂ to HfO₂, which should shift nothing, yet its vacuum step lies 0.26 ± 0.05 V from that of the stack with no layer, for an unknown cause. So the zero of these shifts is unsure by about that much, and those from the blank were mostly more negative than the measured ones.", "threshold_shift_of_all_cells_V": {"mean": -0.373, "standard_error": 0.077, "cells": 128, "mean_from_the_stack_with_no_layer": -0.108}, "r2SCAN": {"vacuum_step_hafnia_less_silica_eV": -1.073, "slab_gap_eV": 4.139, "highest_filled_state_shares": {"O": 0.88, "Si": 0.03, "Hf": 0.0, "Lu": 0.08, "Y": 0.0}, "lowest_empty_state_shares": {"O": 0.46, "Si": 0.0, "Hf": 0.5, "Lu": 0.02, "Y": 0.01}, "threshold_shift_V": 0.189, "largest_force_left_eV_per_angstrom": 0.117, "dopants": {"Lu": {"effective_coordination_number": 5.03, "oxygen_bond_angstrom": 2.185, "share_of_its_oxygens_on_Si": 0.5, "share_of_its_oxygens_on_Hf": 0.45}, "Y": {"effective_coordination_number": 4.9, "oxygen_bond_angstrom": 2.297, "share_of_its_oxygens_on_Si": 0.53, "share_of_its_oxygens_on_Hf": 0.58}}, "Si_O_Si_bridges": 40, "oxygens_on_one_Si": 16, "O_O_bonds": 0}, "structure_from_the_learned_potentials": {"cell_angstrom": [10.5, 10.5, 29.0], "elements": "O Si O O O O Si O O O Si O O Si O O Si Si Si O O Si O O O Si Si O Si O O O Si O O Si Si O O Si O Si O Si O O O O Si Si O O Si O O Si O O Si O O O O O O O Si O O O Si O O O Hf O O O O O Hf O O Hf O O Hf O O O Hf O O O Hf O O O Hf O Hf O O O O O O O O O O O Hf O O Hf Hf Hf O O Hf O O Hf Hf Hf Hf Hf Hf Hf O O O Hf Hf Hf O O O O O O Hf O Lu O Y O Y O O O Lu O Y O O Y O O Lu O O Lu", "tags": "01001000101100110111010010110011010010011000100000010010000101110110111111221222111211221221211221211122211212222211212222212122211111112111121211111111111111111111", "positions_angstrom": [[7.891, 5.193, 6.299], [9.267, 1.685, 10.437], [6.822, 0.282, 8.029], [1.609, 0.13, 7.98], [1.825, 2.107, 10.169], [0.536, 1.276, 5.858], [8.693, 3.921, 6.963], [8.406, 7.182, 8.0], [4.806, 10.027, 9.884], [0.491, 7.145, 7.893], [9.121, 4.64, 10.09], [7.788, 1.969, 9.808], [2.058, 3.404, 5.349], [9.74, 7.282, 8.939], [10.004, 6.005, 9.957], [8.584, 4.708, 16.37], [4.563, 2.6, 8.238], [8.281, 4.519, 14.795], [2.553, 7.596, 11.704], [6.71, 6.034, 20.059], [5.439, 8.671, 7.732], [8.502, 9.226, 10.898], [3.94, 5.146, 5.21], [1.858, 6.798, 5.62], [7.79, 5.05, 10.826], [4.308, 0.776, 5.909], [0.074, 2.388, 14.264], [8.297, 8.376, 12.272], [6.03, 9.64, 8.883], [7.02, 7.79, 5.826], [3.085, 0.834, 14.217], [2.698, 3.874, 11.845], [7.302, 1.797, 8.295], [1.184, 7.196, 12.514], [4.41, 7.724, 5.465], [0.564, 7.515, 6.296], [5.746, 3.664, 13.374], [9.622, 7.086, 5.668], [4.414, 2.258, 5.16], [2.67, 3.529, 10.263], [8.992, 0.285, 11.249], [1.221, 1.483, 8.782], [6.127, 2.892, 8.336], [3.434, 6.524, 5.946], [4.795, 5.629, 9.75], [3.928, 3.719, 7.283], [5.436, 10.142, 5.552], [4.317, 1.161, 7.501], [8.194, 6.815, 6.42], [3.628, 3.622, 5.694], [8.135, 2.38, 7.011], [5.646, 5.142, 12.71], [0.884, 2.815, 6.278], [3.536, 6.479, 7.556], [10.173, 1.241, 9.16], [1.424, 10.497, 6.358], [8.848, 4.271, 8.524], [2.868, 0.084, 5.621], [5.616, 8.594, 6.116], [9.729, 3.239, 10.804], [0.703, 9.109, 6.039], [2.324, 4.77, 9.329], [3.688, 6.932, 12.691], [7.144, 9.127, 9.968], [10.112, 3.799, 6.19], [4.123, 2.899, 9.755], [3.383, 6.056, 9.15], [1.507, 2.741, 7.795], [2.806, 9.206, 11.575], [9.657, 8.586, 9.895], [4.185, 10.066, 11.402], [2.674, 7.153, 10.128], [6.812, 3.68, 14.677], [5.101, 1.527, 17.938], [10.16, 0.67, 22.31], [8.412, 10.053, 22.023], [10.221, 1.159, 20.199], [6.66, 9.731, 23.835], [8.411, 7.33, 21.831], [8.407, 2.08, 21.824], [4.605, 10.041, 14.588], [6.659, 3.332, 19.705], [9.008, 3.453, 18.732], [4.909, 8.584, 23.412], [4.406, 3.268, 14.224], [4.535, 6.269, 18.009], [1.408, 8.586, 23.416], [1.408, 4.807, 22.026], [5.785, 0.77, 15.527], [4.909, 10.054, 22.021], [8.408, 3.331, 23.41], [3.122, 3.388, 19.308], [8.41, 4.805, 22.024], [6.806, 8.603, 19.647], [8.511, 7.538, 19.746], [3.16, 2.039, 23.779], [3.164, 7.29, 23.788], [5.099, 8.116, 15.091], [6.659, 5.919, 22.315], [1.294, 0.932, 17.985], [5.257, 2.676, 16.102], [0.479, 1.656, 12.847], [4.907, 4.806, 22.024], [6.656, 7.291, 23.783], [6.658, 2.039, 23.778], [3.171, 6.484, 20.188], [1.548, 3.188, 14.459], [4.905, 7.331, 21.828], [1.878, 7.948, 17.818], [4.907, 2.08, 21.824], [10.156, 2.038, 23.782], [1.408, 10.055, 22.023], [3.159, 0.67, 22.309], [1.406, 7.333, 21.833], [0.082, 1.297, 15.49], [8.366, 1.866, 19.65], [8.41, 8.583, 23.414], [3.143, 4.844, 17.692], [3.158, 9.732, 23.836], [1.406, 2.082, 21.826], [4.908, 3.331, 23.41], [10.161, 9.73, 23.839], [10.156, 7.288, 23.792], [1.305, 7.071, 19.561], [10.158, 5.921, 22.318], [1.636, 1.891, 19.67], [1.407, 3.333, 23.412], [6.661, 0.668, 22.308], [3.158, 5.921, 22.316], [2.444, 2.037, 12.792], [10.106, 6.191, 20.252], [10.132, 8.512, 19.054], [6.501, 0.84, 20.158], [7.509, 4.687, 18.312], [5.112, 7.297, 19.665], [4.929, 2.359, 19.73], [6.658, 4.479, 23.837], [4.646, 8.769, 18.313], [3.221, 0.909, 20.209], [5.92, 4.108, 17.247], [3.329, 3.104, 16.632], [10.158, 4.478, 23.84], [3.615, 7.896, 16.782], [3.157, 4.479, 23.839], [2.174, 1.349, 16.085], [3.766, 1.068, 11.702], [2.258, 5.436, 13.922], [6.113, 2.702, 12.183], [10.143, 9.975, 17.313], [0.346, 5.891, 14.754], [8.344, 6.547, 18.058], [3.207, 9.748, 16.073], [6.257, 10.234, 18.312], [5.169, 9.476, 12.609], [10.23, 6.361, 16.738], [9.877, 8.344, 15.761], [8.114, 5.975, 14.052], [5.925, 7.241, 13.146], [8.308, 0.446, 18.123], [1.317, 5.442, 18.238], [9.789, 7.433, 13.702], [9.34, 3.427, 14.159], [2.989, 6.012, 15.954], [5.994, 4.156, 10.637]]}, "structure_after_r2SCAN": {"cell_angstrom": [10.5, 10.5, 29.0], "elements": "O Si O O O O Si O O O Si O O Si O O Si Si Si O O Si O O O Si Si O Si O O O Si O O Si Si O O Si O Si O Si O O O O Si Si O O Si O O Si O O Si O O O O O O O Si O O O Si O O O Hf O O O O O Hf O O Hf O O Hf O O O Hf O O O Hf O O O Hf O Hf O O O O O O O O O O O Hf O O Hf Hf Hf O O Hf O O Hf Hf Hf Hf Hf Hf Hf O O O Hf Hf Hf O O O O O O Hf O Lu O Y O Y O O O Lu O Y O O Y O O Lu O O Lu", "tags": "01001000101100110111010010110011010010011000100000010010000101110110111111221222111211221221211221211122211212222211212222212122211111112111121211111111111111111111", "positions_angstrom": [[7.891, 5.193, 6.299], [9.273, 1.688, 10.45], [6.822, 0.282, 8.029], [1.609, 0.13, 7.98], [1.849, 2.13, 10.148], [0.536, 1.276, 5.858], [8.693, 3.921, 6.963], [8.406, 7.182, 8.0], [4.768, 10.002, 9.808], [0.491, 7.145, 7.893], [9.15, 4.65, 10.082], [7.813, 1.987, 9.789], [2.058, 3.404, 5.349], [9.74, 7.282, 8.939], [10.042, 6.006, 9.943], [8.68, 4.621, 16.153], [4.563, 2.6, 8.238], [8.361, 4.418, 14.592], [2.603, 7.648, 11.64], [6.904, 5.991, 19.805], [5.439, 8.671, 7.732], [8.49, 9.227, 10.882], [3.94, 5.146, 5.21], [1.858, 6.798, 5.62], [7.828, 5.109, 10.806], [4.308, 0.776, 5.909], [0.146, 2.269, 14.113], [8.271, 8.34, 12.227], [6.03, 9.64, 8.883], [7.02, 7.79, 5.826], [3.232, 0.768, 14.067], [2.708, 3.9, 11.807], [7.302, 1.797, 8.295], [1.239, 7.202, 12.405], [4.41, 7.724, 5.465], [0.564, 7.515, 6.296], [5.797, 3.613, 13.212], [9.622, 7.086, 5.668], [4.414, 2.258, 5.16], [2.668, 3.566, 10.226], [8.962, 0.281, 11.246], [1.221, 1.483, 8.782], [6.127, 2.892, 8.336], [3.434, 6.524, 5.946], [4.822, 5.687, 9.713], [3.928, 3.719, 7.283], [5.436, 10.142, 5.552], [4.317, 1.161, 7.501], [8.194, 6.815, 6.42], [3.628, 3.622, 5.694], [8.135, 2.38, 7.011], [5.634, 5.102, 12.598], [0.884, 2.815, 6.278], [3.536, 6.479, 7.556], [10.183, 1.232, 9.18], [1.424, 10.497, 6.358], [8.848, 4.271, 8.524], [2.868, 0.084, 5.621], [5.616, 8.594, 6.116], [9.741, 3.25, 10.799], [0.703, 9.109, 6.039], [2.328, 4.825, 9.319], [3.75, 6.963, 12.584], [7.128, 9.118, 9.966], [10.112, 3.799, 6.19], [4.124, 2.95, 9.734], [3.398, 6.097, 9.137], [1.507, 2.741, 7.795], [2.818, 9.268, 11.565], [9.648, 8.594, 9.884], [4.22, 10.074, 11.335], [2.715, 7.243, 10.06], [6.87, 3.614, 14.501], [5.242, 1.457, 17.709], [10.365, 0.64, 22.048], [8.617, 10.024, 21.761], [10.413, 1.128, 19.95], [6.865, 9.702, 23.572], [8.616, 7.3, 21.568], [8.613, 2.05, 21.561], [4.752, 9.986, 14.446], [6.865, 3.28, 19.485], [9.189, 3.408, 18.465], [5.114, 8.554, 23.15], [4.459, 3.154, 14.023], [4.756, 6.234, 17.761], [1.614, 8.556, 23.153], [1.613, 4.777, 21.763], [5.97, 0.674, 15.373], [5.114, 10.024, 21.758], [8.614, 3.301, 23.147], [3.338, 3.346, 19.106], [8.615, 4.775, 21.761], [7.021, 8.551, 19.326], [8.718, 7.494, 19.486], [3.366, 2.009, 23.517], [3.369, 7.26, 23.526], [5.27, 8.065, 14.92], [6.864, 5.889, 22.052], [1.468, 0.851, 17.783], [5.381, 2.586, 15.92], [0.589, 1.565, 12.697], [5.112, 4.776, 21.762], [6.861, 7.261, 23.52], [6.863, 2.009, 23.515], [3.375, 6.426, 19.925], [1.604, 3.071, 14.375], [5.11, 7.301, 21.566], [2.04, 7.834, 17.557], [5.112, 2.05, 21.561], [10.361, 2.008, 23.52], [1.614, 10.025, 21.76], [3.364, 0.64, 22.046], [1.611, 7.303, 21.571], [0.166, 1.157, 15.322], [8.57, 1.817, 19.386], [8.616, 8.553, 23.152], [3.358, 4.787, 17.487], [3.363, 9.702, 23.573], [1.611, 2.052, 21.563], [5.113, 3.301, 23.147], [10.366, 9.7, 23.576], [10.362, 7.258, 23.529], [1.503, 7.002, 19.312], [10.364, 5.891, 22.055], [1.842, 1.85, 19.431], [1.612, 3.303, 23.149], [6.866, 0.638, 22.045], [3.363, 5.891, 22.054], [2.564, 2.009, 12.692], [10.304, 6.137, 19.991], [10.323, 8.468, 18.813], [6.699, 0.788, 19.886], [7.663, 4.629, 18.084], [5.318, 7.272, 19.405], [5.133, 2.317, 19.49], [6.863, 4.449, 23.575], [4.808, 8.738, 18.077], [3.418, 0.858, 19.954], [6.011, 4.019, 17.076], [3.46, 3.042, 16.438], [10.364, 4.448, 23.577], [3.794, 7.821, 16.559], [3.362, 4.449, 23.577], [2.285, 1.308, 15.9], [3.889, 1.104, 11.578], [2.373, 5.397, 13.742], [6.22, 2.695, 12.005], [10.299, 9.907, 17.053], [0.437, 5.774, 14.55], [8.554, 6.46, 17.824], [3.337, 9.671, 15.882], [6.447, 10.191, 18.012], [5.252, 9.453, 12.466], [10.416, 6.236, 16.554], [9.998, 8.225, 15.578], [8.204, 5.861, 13.839], [6.049, 7.195, 12.975], [8.497, 0.415, 17.851], [1.519, 5.336, 18.027], [9.866, 7.352, 13.568], [9.39, 3.278, 13.985], [3.149, 5.934, 15.746], [6.047, 4.186, 10.502]]}, "run_times": ["melt and quench of 2 cells with the learned potential PET-MAD, 64 runs (164 atoms): 2,047 to 5,212 s each on 4 vCPUs (AMD EPYC, Intel Xeon).", "r²SCAN relaxation, 128 runs (164 atoms): 135 to 1,045 s each on 16 vCPUs (AMD EPYC, Intel Xeon).", "HSE06 single point, 4 runs (164 atoms): 810 to 1,024 s each on 16 vCPUs (Intel Xeon)."]}